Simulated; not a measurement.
{"material": "amorphous SiO₂/largely crystalline HfO₂ with an oxide layer of 75% Pm and 25% Ce", "family": "dipole layers between amorphous silica and largely crystalline hafnia", "design": {"dopant": "Ce", "codopant": "Pm", "share": 75}, "added_cations_1e14_per_cm2": {"Ce": 1.81, "Pm": 5.44}, "method": "Learned potentials made this structure. NEP89 quenched the two films, and PET-MAD relaxed them, and then, with every mass set to 25 u, melted the middle of the stack at 5000 K, held it at 3200 K for 4.5 ps, cooled it to 1400 K in 9 ps and then to 100 K, and relaxed it. r²SCAN in our DFT code at 500 eV (PAW, Γ point, dipole correction) then relaxed it for up to 12 steps, towards 0.12 eV/Å. Atoms tagged 0 stayed where the potentials put them, and those tagged 2 moved as one body. The undoped stacks' and crystalline oxides' values were calculated beforehand in our DFT code, with the same PAW files. A threshold shift is the vacuum step of a blank, which is the same stack with a layer of HfO₂, less this stack's. The learned potential is poor for open 4f shells, so it melted La in place of Pm, and only the DFT relaxation tells the two apart. There Pm is trivalent, with its 4f electrons held in the core, so their levels are left out of the gap.", "check_against_measurements": "This method missed its check: for six elements, differences between mean shifts were 0.32 V off, where 0.25 was allowed and predicting no change gives 0.44. That supports a large change's direction, and not its size. The other quantities are unchecked. No measured shift was compared for Ce. No measured shift was compared for Pm.", "limits": "There is no silicon channel, gate metal or fixed charge, and the layer was put at the interface by hand. The potentials have no explicit long-range electrostatics. PET-MAD's energies favour large dipoles more than r²SCAN's do, so it probably exaggerates differences between layers. The slab's free faces can set its gap. The melt's height is fixed by an assumed volume for each oxide, which the added thickness mostly repeats.", "note": "This is one small glass. Its step scatters from glass to glass by 0.6 to 1.2 V, depending on the layer, so only the mean of many is a prediction. A state's shares are as our DFT code divides it among the atoms, and another division would give other shares.", "caution": "Some of these results are doubtful; see the notes after them.", "zero_of_the_shifts": "The blank only adds HfO₂ to HfO₂, which should shift nothing, yet its vacuum step lies 0.26 ± 0.05 V from that of the stack with no layer, for an unknown cause. So the zero of these shifts is unsure by about that much, and those from the blank were mostly more negative than the measured ones.", "threshold_shift_of_all_cells_V": {"mean": -0.546, "standard_error": 0.064, "cells": 127, "mean_from_the_stack_with_no_layer": -0.279}, "r2SCAN": {"vacuum_step_hafnia_less_silica_eV": -1.499, "slab_gap_eV": 1.416, "highest_filled_state_shares": {"O": 0.94, "Si": 0.01, "Hf": 0.03, "Pm": 0.01, "Ce": 0.01}, "lowest_empty_state_shares": {"O": 0.05, "Si": 0.0, "Hf": 0.0, "Pm": 0.0, "Ce": 0.95}, "threshold_shift_V": 0.103, "largest_force_left_eV_per_angstrom": 0.342, "dopants": {"Ce": {"effective_coordination_number": 5.54, "oxygen_bond_angstrom": 2.27, "share_of_its_oxygens_on_Si": 0.73, "share_of_its_oxygens_on_Hf": 0.18}, "Pm": {"effective_coordination_number": 5.21, "oxygen_bond_angstrom": 2.361, "share_of_its_oxygens_on_Si": 0.5, "share_of_its_oxygens_on_Hf": 0.62}}, "Si_O_Si_bridges": 39, "oxygens_on_one_Si": 18, "O_O_bonds": 0}, "structure_from_the_learned_potentials": {"cell_angstrom": [10.5, 10.5, 29.0], "elements": "O O Si O Si O O O O O Si Si O O O O O O O Si O O Si O O O O O Si O O O O Si O Si O Si O O Si O O O Si O O O Si O Si Si Si Si Si O O O O O O O O O Si Si Si Si O Si O Si O O O Hf O O O O O O O Hf Hf O O O O O Hf Hf O O O O O O Hf Hf O O Hf O Hf O O Hf Hf O Hf Hf O O Hf O Hf O O Hf O O O O O O Hf O Hf O O Hf O O O Hf O Hf Hf O O Hf Hf O O Pm Pm O Ce O Ce Pm O O O O O Pm Pm O O O Pm O O", "tags": "111011001000011111000100110010101011101010011011010000000011000001111111212212121112222111212211112111111221122112221222212122221122111211222112111111111111111111111", "positions_angstrom": [[4.455, 2.181, 11.384], [10.28, 4.217, 9.268], [1.292, 0.667, 9.055], [2.556, 7.418, 8.487], [3.178, 1.162, 11.3], [8.852, 7.196, 16.483], [2.048, 0.667, 7.66], [3.734, 3.728, 5.726], [1.33, 9.639, 9.616], [0.396, 8.59, 7.442], [4.088, 7.032, 8.137], [5.14, 9.681, 6.608], [4.251, 5.845, 7.049], [3.809, 9.775, 14.338], [6.392, 8.663, 12.561], [8.719, 4.924, 11.376], [0.315, 7.258, 9.706], [0.526, 4.203, 11.898], [7.866, 5.01, 7.338], [4.957, 4.532, 6.411], [5.914, 10.472, 7.809], [8.076, 0.109, 9.268], [1.022, 4.642, 8.3], [4.654, 8.32, 7.347], [6.212, 4.081, 12.147], [6.385, 8.78, 9.913], [7.579, 8.41, 7.638], [7.849, 2.363, 8.077], [0.697, 9.131, 15.019], [9.134, 9.117, 5.566], [1.092, 8.22, 16.321], [1.551, 3.405, 7.388], [6.943, 4.281, 9.674], [1.189, 8.236, 8.791], [2.742, 9.857, 18.03], [9.883, 3.852, 10.826], [2.466, 6.822, 11.494], [7.139, 3.821, 8.157], [3.726, 4.688, 11.506], [9.204, 5.132, 5.194], [4.671, 3.567, 12.205], [6.347, 9.361, 5.532], [3.873, 10.435, 5.935], [2.224, 5.015, 9.343], [7.104, 8.083, 11.194], [7.524, 7.031, 5.451], [8.666, 8.291, 11.306], [10.317, 1.231, 8.716], [2.306, 0.413, 6.076], [2.123, 1.56, 10.121], [7.704, 5.474, 5.789], [7.001, 9.549, 8.632], [0.225, 5.644, 5.582], [2.143, 3.384, 5.846], [7.676, 8.526, 6.013], [5.615, 3.677, 7.628], [6.231, 4.824, 5.382], [2.024, 1.841, 5.343], [4.454, 6.43, 9.615], [9.063, 2.403, 10.599], [0.423, 7.21, 5.126], [0.58, 5.734, 7.176], [1.295, 9.807, 5.411], [1.266, 4.502, 5.018], [0.193, 8.676, 5.851], [3.161, 5.772, 10.433], [7.107, 4.96, 11.109], [8.805, 1.556, 9.178], [6.688, 6.504, 11.155], [6.125, 0.787, 17.175], [4.786, 1.106, 16.325], [6.364, 7.672, 13.901], [9.223, 6.75, 22.148], [7.612, 0.086, 20.337], [7.473, 9.503, 23.921], [5.726, 8.214, 23.542], [5.586, 4.648, 18.512], [2.227, 4.23, 21.958], [3.973, 0.248, 20.348], [3.977, 1.82, 23.98], [7.58, 0.774, 16.45], [1.426, 3.039, 14.929], [1.338, 0.144, 15.158], [9.229, 2.972, 23.546], [0.475, 0.386, 22.447], [5.731, 4.222, 21.961], [0.479, 1.82, 23.975], [4.821, 7.187, 13.76], [5.049, 6.85, 17.55], [8.06, 3.085, 19.581], [9.224, 8.215, 23.54], [8.119, 9.106, 16.373], [3.97, 9.504, 23.916], [7.474, 7.063, 23.968], [3.934, 5.715, 20.362], [6.004, 9.712, 17.716], [10.357, 2.163, 16.886], [7.177, 5.424, 20.343], [7.475, 5.631, 22.442], [5.76, 9.829, 19.808], [1.831, 5.557, 18.118], [9.027, 9.564, 18.166], [5.517, 6.644, 19.485], [9.124, 6.835, 19.098], [2.309, 4.514, 19.83], [3.972, 7.065, 23.968], [3.975, 4.26, 23.913], [4.655, 5.02, 16.648], [2.251, 9.198, 19.816], [0.47, 9.506, 23.912], [3.973, 5.633, 22.442], [9.087, 4.886, 19.699], [3.384, 6.08, 15.574], [7.479, 1.818, 23.982], [3.976, 0.386, 22.454], [0.477, 4.261, 23.909], [1.04, 3.874, 16.897], [5.729, 9.473, 21.963], [2.226, 6.753, 22.144], [5.729, 2.968, 23.548], [2.228, 1.5, 22.159], [0.756, 8.039, 19.267], [5.725, 6.747, 22.151], [0.465, 5.254, 20.404], [2.222, 9.476, 21.958], [9.227, 4.225, 21.958], [2.228, 2.972, 23.544], [5.728, 1.497, 22.166], [0.209, 6.789, 17.565], [6.977, 8.115, 19.835], [9.226, 1.501, 22.162], [7.476, 0.384, 22.455], [3.95, 3.121, 19.973], [8.957, 3.816, 14.674], [6.444, 4.848, 15.857], [2.224, 8.217, 23.537], [4.068, 3.432, 13.715], [6.002, 3.405, 19.913], [0.474, 5.635, 22.436], [7.48, 4.259, 23.916], [9.219, 9.476, 21.961], [9.001, 8.654, 19.904], [8.244, 5.434, 15.429], [0.475, 7.065, 23.964], [3.735, 10.147, 11.152], [3.276, 1.609, 18.411], [9.569, 1.405, 18.902], [5.897, 1.586, 18.634], [3.095, 1.487, 14.699], [1.184, 8.349, 13.648], [3.543, 8.649, 12.623], [2.119, 5.07, 13.906], [2.384, 1.242, 12.716], [0.592, 0.091, 20.247], [6.505, 8.546, 15.278], [9.563, 9.542, 15.06], [1.342, 2.984, 18.898], [9.804, 1.789, 14.773], [10.373, 7.004, 11.788], [4.282, 8.282, 19.749], [0.541, 5.514, 15.758], [3.208, 3.507, 16.843], [3.869, 8.458, 16.381], [7.608, 6.603, 13.907], [9.736, 4.751, 17.798]]}, "structure_after_r2SCAN": {"cell_angstrom": [10.5, 10.5, 29.0], "elements": "O O Si O Si O O O O O Si Si O O O O O O O Si O O Si O O O O O Si O O O O Si O Si O Si O O Si O O O Si O O O Si O Si Si Si Si Si O O O O O O O O O Si Si Si Si O Si O Si O O O Hf O O O O O O O Hf Hf O O O O O Hf Hf O O O O O O Hf Hf O O Hf O Hf O O Hf Hf O Hf Hf O O Hf O Hf O O Hf O O O O O O Hf O Hf O O Hf O O O Hf O Hf Hf O O Hf Hf O O Pm Pm O Ce O Ce Pm O O O O O Pm Pm O O O Pm O O", "tags": "111011001000011111000100110010101011101010011011010000000011000001111111212212121112222111212211112111111221122112221222212122221122111211222112111111111111111111111", "positions_angstrom": [[4.54, 2.033, 11.232], [10.256, 4.216, 9.248], [1.293, 0.65, 9.05], [2.556, 7.418, 8.487], [3.375, 0.908, 11.063], [8.698, 6.697, 16.197], [2.048, 0.667, 7.66], [3.734, 3.728, 5.726], [1.317, 9.627, 9.632], [0.396, 8.59, 7.442], [4.088, 7.032, 8.137], [5.14, 9.681, 6.608], [4.251, 5.845, 7.049], [3.508, 9.416, 14.349], [6.316, 8.501, 12.531], [8.686, 4.881, 11.396], [0.299, 7.221, 9.633], [0.508, 4.224, 11.819], [7.866, 5.01, 7.338], [4.957, 4.532, 6.411], [5.914, 10.472, 7.809], [8.078, 0.103, 9.273], [1.022, 4.642, 8.3], [4.654, 8.32, 7.347], [6.149, 3.986, 12.121], [6.414, 8.745, 9.897], [7.579, 8.41, 7.638], [7.849, 2.363, 8.077], [0.486, 8.803, 14.721], [9.134, 9.117, 5.566], [0.97, 7.796, 15.91], [1.551, 3.405, 7.388], [6.95, 4.216, 9.685], [1.189, 8.236, 8.791], [2.715, 9.426, 17.654], [9.836, 3.828, 10.788], [2.403, 6.718, 11.43], [7.139, 3.821, 8.157], [3.675, 4.544, 11.453], [9.204, 5.132, 5.194], [4.631, 3.399, 12.113], [6.347, 9.361, 5.532], [3.873, 10.435, 5.935], [2.231, 4.969, 9.318], [7.089, 8.0, 11.167], [7.524, 7.031, 5.451], [8.641, 8.183, 11.357], [10.326, 1.231, 8.731], [2.306, 0.413, 6.076], [2.193, 1.495, 10.103], [7.704, 5.474, 5.789], [7.001, 9.549, 8.632], [0.225, 5.644, 5.582], [2.143, 3.384, 5.846], [7.676, 8.526, 6.013], [5.615, 3.677, 7.628], [6.231, 4.824, 5.382], [2.024, 1.841, 5.343], [4.438, 6.393, 9.611], [9.049, 2.382, 10.587], [0.423, 7.21, 5.126], [0.58, 5.734, 7.176], [1.295, 9.807, 5.411], [1.266, 4.502, 5.018], [0.193, 8.676, 5.851], [3.166, 5.696, 10.412], [7.065, 4.899, 11.12], [8.798, 1.544, 9.162], [6.638, 6.431, 11.064], [6.041, 0.319, 16.881], [4.723, 0.772, 16.076], [6.112, 7.347, 13.703], [9.087, 6.116, 21.819], [7.483, -0.508, 20.013], [7.337, 8.868, 23.593], [5.59, 7.579, 23.213], [5.417, 4.05, 18.173], [2.092, 3.596, 21.629], [3.84, -0.299, 20.012], [3.841, 1.186, 23.652], [7.477, 0.33, 16.12], [1.197, 2.546, 14.613], [0.999, -0.146, 14.845], [9.093, 2.337, 23.217], [0.339, -0.248, 22.119], [5.595, 3.587, 21.632], [0.343, 1.186, 23.646], [4.537, 7.023, 13.468], [4.9, 6.276, 17.238], [7.999, 2.532, 19.205], [9.088, 7.58, 23.212], [7.93, 8.567, 16.146], [3.834, 8.87, 23.587], [7.338, 6.428, 23.64], [3.787, 5.124, 20.031], [5.951, 9.238, 17.405], [10.096, 1.666, 16.69], [7.044, 4.849, 19.984], [7.339, 4.996, 22.113], [5.596, 9.275, 19.472], [1.7, 4.882, 17.772], [8.922, 9.086, 17.875], [5.349, 6.056, 19.15], [9.148, 6.382, 18.85], [2.178, 3.883, 19.497], [3.836, 6.43, 23.639], [3.839, 3.625, 23.585], [4.48, 4.455, 16.326], [2.19, 8.684, 19.422], [0.335, 8.871, 23.584], [3.837, 4.999, 22.113], [8.97, 4.377, 19.321], [3.278, 5.613, 15.286], [7.343, 1.184, 23.654], [3.84, -0.248, 22.125], [0.341, 3.626, 23.58], [0.84, 3.317, 16.578], [5.593, 8.838, 21.634], [2.09, 6.118, 21.815], [5.593, 2.334, 23.22], [2.092, 0.866, 21.831], [1.043, 7.342, 18.673], [5.589, 6.112, 21.823], [0.331, 4.604, 20.068], [2.086, 8.842, 21.629], [9.091, 3.591, 21.63], [2.092, 2.338, 23.215], [5.592, 0.863, 21.838], [0.145, 6.287, 17.171], [6.818, 7.546, 19.457], [9.09, 0.866, 21.833], [7.341, -0.251, 22.126], [3.858, 2.548, 19.67], [8.766, 3.322, 14.4], [6.265, 4.271, 15.563], [2.088, 7.582, 23.208], [3.924, 3.117, 13.56], [5.91, 2.842, 19.584], [0.338, 5.001, 22.107], [7.344, 3.624, 23.588], [9.083, 8.841, 21.633], [8.734, 8.169, 19.61], [8.026, 4.928, 15.13], [0.34, 6.43, 23.635], [3.938, 9.93, 10.76], [3.265, 1.108, 18.084], [9.484, 0.827, 18.672], [5.791, 1.033, 18.382], [2.907, 1.099, 14.571], [0.968, 8.165, 13.29], [3.343, 8.611, 12.403], [1.968, 4.58, 13.677], [2.665, 0.61, 12.497], [0.382, -0.594, 19.924], [6.219, 8.08, 15.156], [9.332, 9.098, 14.81], [1.27, 2.308, 18.561], [9.433, 1.219, 14.701], [10.342, 6.861, 11.661], [4.167, 7.737, 19.395], [0.483, 5.031, 15.432], [3.017, 2.885, 16.457], [3.679, 7.84, 16.061], [7.269, 6.185, 13.722], [9.56, 4.29, 17.412]]}, "notes_on_the_results": {"known_limit": "Where our DFT code holds a lanthanide's 4f shell in the core, it uses pslibrary's PAW files with an added f projector. That projector was set by agreement with VASP, so a repeat in VASP isn't wholly independent. "}, "run_times": ["melt and quench of 2 cells with the learned potential PET-MAD, 64 runs (165 atoms): 2,588 to 6,067 s each on 4 vCPUs (AMD EPYC, Intel Xeon).", "r²SCAN relaxation in our DFT code, 128 runs (165 atoms): 529 to 2,604 s each on 16 vCPUs (AMD EPYC, Intel Xeon).", "HSE06 single point in our DFT code, 4 runs (165 atoms): 817 to 1,322 s each on 16 vCPUs (AMD EPYC, Intel Xeon)."]}